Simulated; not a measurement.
{"property": "binding of a point defect to a dislocation", "host": "BAs", "host_structure": "zinc-blende", "dislocation": "90° Shockley partial", "burgers_vector": "1/6⟨112⟩, 1.95 Å long", "line": "⟨110⟩", "glide_plane": "{111}", "core": "As core", "form": "glide set, with the double-period reconstruction", "defect": "P in place of As", "series": ["Substitutes for As, and its vacancy, at the 90° Shockley partial (As core; double period) in BAs, by defect", "P in place of As at the dislocations of BAs, by dislocation"], "definition": "The defect's energy in the perfect crystal less that at its best place found at the core, each over the same cell without it, so that a positive value means attraction. The defect is defined by the atoms added and removed, and may take any shape. The main value has the Fermi level 15% of the way up each method's own gap, which is about as near to the middle as the clean cores stay neutral in both r²SCAN and HSE06, and on each side the charge that HSE06 makes stable there, among those found. The cores' own bands keep their filling.", "cell": "A periodic cell of 576 atoms, 13.5 Å long along the line, has two straight dislocations of opposite sign, joined by a ribbon of intrinsic stacking fault. Each lies 17 Å from the nearest other, and the cell was strained to cancel its mean stress, except along the line. The two cores are chemically unlike, and can carry opposite charges, which shifts each one's electrostatic potential. One dislocation takes the defect.", "method": "Plane-wave PAW DFT in our DFT code, at 0 K, with no vibrations or spin–orbit coupling. Every run has a cutoff of 330 eV (the middle of its fade, and below the program's default for many elements), with our DFT code's larger frozen core for As, and Gaussian smearing of 0.01 eV. r²SCAN relaxed the structures, at its own lattice. The values in HSE06 and a dielectric-dependent r²SCAN hybrid (10.7% exact exchange, which is 1/ε∞ in r²SCAN) are single points on those. Each supercell's energy follows our DFT code's search for lower electronic states, magnetic ones included. The reference is a perfect supercell of 576 atoms with the same length along the line. Forces are under 0.02 eV/Å, at the k-point (¼, ¼, ¼). Charged cells have Kumagai and Oba's correction, with r²SCAN's static permittivity (a mean of 9.4), and the two cells are aligned by the potential at the atoms farthest from the cores. A charge counts only where our own test finds its carriers bound to the defect, and not spread through the cell or along a core. A carrier that only a hybrid's own relaxation would trap is missed.", "search": "At the core the learned potential PET-MAD made 64 relaxations, from unlike sites and from random leaps. At each charge of the main search another learned potential relaxed 42 starts. DFT relaxed 23 structures: the lowest of those and some sites picked for their strain or bonding, and at other charges its own lowest and some with a bond opened. The perfect crystal was searched likewise, with 3 in DFT.", "known_errors": "This kind of calculation missed its small check against measurements. In Si, r²SCAN binds neutral O 44% and neutral B 90% more strongly than measured, and neutral Au 53% more weakly, though measurements average over sites. A weaker check of sites, mostly against images of nitride alloys, passed with 9 of 10: in eight cases in GaN, AlN and diamond (four from one experiment) r²SCAN puts the solute on the observed side of the core, as its size alone would, and in GaN it picks the dislocation that gathers more Al, but not the one that gathers more Mg. Binding energies in other hosts, and the charge levels, are unchecked. In 15 repeats, a cell with 1.8 times the atoms changed r²SCAN's binding by 0.025 eV (3%) on average, and by up to 0.08 eV (20%) for a charged dopant in GaAs. In 5, a longer line changed it by 0.016 eV (1%) on average. In 29 random cases, two searches from different seeds, one twice as wide and neither with exchanges of atoms, gave main values within 0.05 eV in 25. For a vacancy and an interstitial in SiC they differed by 0.6 and 0.7 eV (19 and 66%). In 6 cases the energy at some charge differed by over 0.1 eV, so the other charges and the levels are less sure. On 67 bindings in 14 semiconductors, r²SCAN in VASP differed by 0.024 eV (2%) on average, and at most by 0.18 eV (43%), for Cu in InP. That leaves out five in which VASP ended in another spin state, and those in which it gave no value. In 58 tests of r²SCAN, PBEsol and RPBE on small cells, these settings gave forces within 0.5% of those at 600 eV with the default cores.", "doubts": ["Some of these results are doubtful; see the notes after them."], "charge": {"at_the_core": 0, "in_the_perfect_crystal": 0}, "binding_energy_eV": {"r²SCAN": 0.24, "HSE06": 0.25, "dielectric-dependent r²SCAN hybrid": 0.25}, "by_charge": {"+2": {"r²SCAN at the core": "leaves holes in a band", "r²SCAN in the perfect crystal": "leaves holes in a band"}, "0": {"r²SCAN at the core": "4 B at 1.94–1.98 Å, 0.0 μB", "r²SCAN in the perfect crystal": "4 B at 1.99 Å, 0.0 μB", "binding_eV": {"r²SCAN": 0.24, "HSE06": 0.25}}, "−2": {"r²SCAN at the core": "4 B at 1.94–1.98 Å, 0.0 μB, but not stable while the clean core is neutral, so the core itself may hold these carriers", "r²SCAN in the perfect crystal": "leaves electrons in a band"}, "−3": {"r²SCAN at the core": "4 B at 1.93–1.97 Å, 1.0 μB, but not stable while the clean core is neutral, so the core itself may hold these carriers", "r²SCAN in the perfect crystal": "not calculated"}}, "charge_levels": {"about": "Transitions between the charges that count, in eV above the perfect crystal's valence edge, so with no shallow, hydrogen-like ones. HSE06 has only the charges that r²SCAN makes stable, or nearly so, in or near its gap, at the core or in the crystal. The core's are given only within the window in which the clean core stays neutral, as judged by the clean array's bands and by opening a bond to trap two carriers. Here it's narrowed by a deeper trap, which separate runs found by relaxing a guest's charged form without the guest.", "r²SCAN": {"crystal's_gap": 1.4, "in_the_perfect_crystal": "none found", "window": [0.11, 0.23], "at_the_core": "none found", "binding_eV_with_the_Fermi_level_at_the_window's_ends": [0.24, 0.24]}, "HSE06": {"crystal's_gap": 1.84, "in_the_perfect_crystal": "none found", "window": [0.13, 0.6], "at_the_core": "none found", "binding_eV_with_the_Fermi_level_at_the_window's_ends": [0.25, 0.25]}}, "by_place": {"about": "r²SCAN's binding at each unlike place that it relaxed, with the charge 0 there and in the perfect crystal. It leaves out 1 where the defect didn't hold that charge or the other dislocation changed, which may be lower.", "columns": ["x from the core's middle (Å)", "y", "the clean site's volume (% over the crystal's)", "nearest atoms", "binding (eV)"], "rows": [[-1.7, -3.6, -6.0, "4 B at 1.94–1.98 Å", 0.24], [1.2, -3.6, -5.9, "4 B at 1.93–1.98 Å", 0.23], [1.2, -3.6, -4.9, "4 B at 1.95–2.01 Å", 0.17], [-7.7, 7.6, 0.3, "4 B at 1.99–2.00 Å", -0.01, "between the dislocations"], [0.6, -0.9, 9.6, "3 B + 1 As at 1.95–2.50 Å", -0.09], [-2.4, -0.9, 12.9, "3 B + 1 As at 1.94–2.50 Å", -0.12]]}, "structures_in_r²SCAN": {"about": "Of the main states. Atoms are given in Å from the guest, with z along the line, and at the core y normal to {111}. The crystal's nearest neighbours are 2.07 Å apart. A Löwdin charge depends on its basis, and suits only a comparison of the two places.", "clean_core": {"period_ang": 6.77, "in_6.77_ang_of_line": {"rings_of_3_4_5_or_7_atoms": {"5": 4, "7": 8}, "atoms_without_their_four_usual_neighbours": {"As bonded to 1 As and 3 B": 4}}, "shortest_and_longest_bonds_ang": {"B–As": [2.02, 2.24], "As–As": [2.54, 2.55]}, "least_and_greatest_bond_angle_deg": [94, 134]}, "at_the_core": {"ang_from_the_core's_middle": 4.0, "side": "the extra half-plane's (compressed)", "clean_site's_Voronoi_volume_percent_over_the_crystal's": -6.0, "clean_site's_neighbours": {"B": 4}, "nearest_atoms": "4 B at 1.94–1.98 Å", "ang_off_its_site": 0.01, "host_atoms_that_moved_over_0.3_bonds": 0, "Lowdin_charge_e": 0.7, "moment_added_to_the_cell_muB": 0.0, "atoms": ["P 0.00 0.00 0.00", "B -0.02 -1.94 -0.01", "B 1.82 0.67 0.10", "B -0.88 0.68 1.61", "B -0.83 0.77 -1.62", "As 1.57 2.69 0.41", "As -0.71 2.71 1.51", "As 2.85 0.00 -1.60", "As 0.94 -2.65 1.69", "As -1.95 -2.63 -0.02", "As -2.81 0.14 -1.69", "As 0.94 -2.66 -1.69", "As -2.84 0.10 1.66", "As 2.85 0.02 1.75", "As 0.03 0.08 -3.35", "As 0.03 0.08 3.38", "As -0.69 2.87 -1.71"]}, "in_the_perfect_crystal": {"nearest_atoms": "4 B at 1.99 Å", "ang_off_its_site": 0.0, "host_atoms_that_moved_over_0.3_bonds": 0, "Lowdin_charge_e": 0.65, "moment_added_to_the_cell_muB": 0.0, "relaxation_volume_from_the_cell's_pressure_ang3": -4.4, "atoms": ["P 0.00 0.00 0.00", "B 0.00 -1.99 0.00", "B 1.88 0.66 0.00", "B -0.94 0.66 -1.63", "B -0.94 0.66 1.63", "As 0.97 -2.74 1.69", "As 0.97 -2.74 -1.69", "As 2.91 0.00 1.69", "As -1.95 -2.74 0.00", "As 2.91 0.00 -1.69", "As 1.94 2.75 0.00", "As -0.97 2.75 1.68", "As -2.92 0.00 -1.68", "As -0.97 2.75 -1.68", "As -2.92 0.00 1.68", "As 0.00 0.00 -3.37", "As 0.00 0.00 3.37"]}}, "notes_on_the_results": {"doubts": ["With the guest replaced by As again, the dislocation relaxed up to 0.07 eV below the clean cell in r²SCAN. In every method such a fall is taken off the binding of each state whose core has changed in that way, which the main one's hasn't. A state that is only about halfway there is unsure by the whole fall, and a level includes any difference between its two charges' falls."]}, "run_times": ["r²SCAN relaxation of the host alone in the dipole's cell, with a search for lower electronic states, in our DFT code (576 atoms): 20 s on one H100.", "a search of a defect's sites and shapes, with the learned potential PET-MAD, 2 runs (576 atoms): 208 to 295 s each on 16 vCPUs (AMD EPYC 9755).", "r²SCAN relaxation of the defect in the dipole's cell, with a search for lower electronic states, in our DFT code, 23 runs (576 atoms): 20 to 47 s each on one H100.", "relaxations with a learned potential, and not DFT, 7 runs (576 atoms): 2 to 13 s each on one shared H100.", "r²SCAN relaxation of the host after the guest has left, in the dipole's cell, with a search for lower electronic states, in our DFT code, 4 runs (576 atoms): 20 to 23 s each on one H100.", "HSE06 single point of the defect in the dipole's cell, with a search for lower electronic states, in our DFT code, 3 runs (576 atoms): 34 to 37 s each on one H100.", "HSE06 single point of the host alone in the dipole's cell, with a search for lower electronic states, in our DFT code (576 atoms): 34 s on one H100.", "r²SCAN relaxation of carriers that the clean core traps, in the dipole's cell, with a search for lower electronic states, in our DFT code, 2 runs (576 atoms): 22 s each on one H100.", "HSE06 single point of carriers that the clean core traps, in the dipole's cell, with a search for lower electronic states, in our DFT code (576 atoms): 34 s on one H100.", "dielectric-dependent r²SCAN hybrid single point of the defect in the dipole's cell, with a search for lower electronic states, in our DFT code (576 atoms): 42 s on one H100.", "dielectric-dependent r²SCAN hybrid single point of the host alone in the dipole's cell, with a search for lower electronic states, in our DFT code (576 atoms): 42 s on one H100.", "r²SCAN relaxation of the host alone in the perfect supercell, with a search for lower electronic states, in our DFT code (576 atoms): 20 s on one H100.", "r²SCAN relaxation of the defect in the perfect supercell, with a search for lower electronic states, in our DFT code, 3 runs (576 atoms): 20 to 24 s each on one H100.", "HSE06 single point of the defect in the perfect supercell, with a search for lower electronic states, in our DFT code (576 atoms): 36 s on one H100.", "HSE06 single point of the host alone in the perfect supercell, with a search for lower electronic states, in our DFT code (576 atoms): 38 s on one H100.", "dielectric-dependent r²SCAN hybrid single point of the defect in the perfect supercell, with a search for lower electronic states, in our DFT code (576 atoms): 46 s on one H100.", "dielectric-dependent r²SCAN hybrid single point of the host alone in the perfect supercell, with a search for lower electronic states, in our DFT code (576 atoms): 47 s on one H100."]}